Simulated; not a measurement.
{"formula": "Mg3Ru2RhSn3", "space_group": "P-62m", "property": "Mössbauer parameters", "of": {"nucleus": "99Ru"}, "method": {"name": "r²SCAN", "program": "dft", "known_error": "In our tests its isomer shifts missed 11 measured ones by 0.06 mm/s on average, of a range of 1.9."}, "notes": ["The parameters are for atoms at rest. Velocities are for the γ ray of 89.4 keV. The coupling is eQVzz, for the excited level's tabulated quadrupole moment Q of +231 mb (Stone, IAEA, INDC(NDS)-0833, 2021).", "The isomer shift is against Ru metal, from the density at the nucleus by a straight line that is fitted to the measured shifts of 11 sites. Four of those are complex ions, which we calculated in salts of our own choice. We haven't compared this nucleus's calculated couplings with measured ones.", "Spin–orbit coupling is left out, which can move the gradients at and beside Sn. In our tests it moved some heavy elements' by next to nothing, and Bi's in Bi₂Se₃ by over half."], "values": {"sites": {"Ru": {"isomer_shift_mm_per_s": -0.64, "quadrupole_coupling_mm_per_s": 0.41, "Vzz_1e21_V_per_m2": 5.29, "asymmetry": 0, "Vzz_axis": "along c"}}}, "structure": {"cell": {"a": 7.465, "c": 3.258}, "sites": [["Mg", "3f", 0.2728, 0, 0], ["Ru", "2c", "1/3", "2/3", 0], ["Rh", "1b", 0, 0, 0.5], ["Sn", "3g", 0.6202, 0, 0.5]], "relaxed_in": "r²SCAN", "starting_structure": "a calculated one from the Alexandria database"}, "ground_state": {"method": "r²SCAN", "program": "dft", "energy_above_hull_meV_per_atom": 105, "magnetic_order": "none"}, "notes_on_the_results": {"notes": ["By Löwdin's projections, Ru's d orbitals hold 7.79 electrons, and dxy + dx²−y² − (dxz + dyz)/2 − dz² is +0.34, with z along the axis of Vzz. These counts move charge from anions to cations, so they compare only between sites with like neighbours, and to about 0.03 electron. A positive imbalance makes Vzz more positive, but uneven p orbitals, which aren't counted, often outweigh it."]}, "run_times": {"this_property": ["r²SCAN single point with electric field gradients (9 atoms, 3,025 k-points): 22 s on 16 vCPUs (AMD EPYC).", "r²SCAN single point with electric field gradients (9 atoms, 1,620 k-points): 40 s on 4 vCPUs (AMD EPYC).", "r²SCAN single point (9 atoms, 735 k-points): 29 s on 4 vCPUs (AMD EPYC).", "Together these used 10 vCPU-minutes."]}}